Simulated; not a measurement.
{"property": "capture of carriers at a defect's level", "host": "Hf₀.₅Zr₀.₅O₂ in hafnia's polar orthorhombic form, with Hf and Zr in alternate (001) planes", "formula": "HfZrO4", "space_group": "Pc", "defect": "Al on a site of Hf next to Sr on a site of Hf", "symbol": "Al_Hf–Sr_Hf", "level": "(0/-1)", "method": "Every value is calculated by DFT, and not measured, in our plane-wave PAW DFT code. Each is under its method's name: the screened hybrid HSE06; DD-r²SCAN, which is r²SCAN with a share of 1/ε∞ = 0.205 of unscreened exact exchange; the middle-range hybrid HISS; or plain r²SCAN, whose gap is too narrow. The cell has 144 sites, on r²SCAN's lattice, with one mean-value k-point and smooth cutoffs centred on 510 eV (HSE06 and HISS) and 540 eV (DD-r²SCAN and r²SCAN). Each charge's start came from a search of many sites, shapes and spins in r²SCAN and HSE06, on an earlier build. HSE06 relaxed those starts. To find two states that a downhill path joins, one charge's structure is then given the other charge and relaxed. Each method relaxed both states at those spins, and followed each along the line through the minima, with closed shells kept unpolarised. Lower electronic states were searched for at both minima's structures, and not at the other points. The points take a looser SCF tolerance than the default, which moved a test's energy by under 0.2 meV. Where the carrier leaves its orbital on the defect, the difference of the two curves is extended as a straight line. Levels have Kumagai and Oba's correction (Phys. Rev. B 89, 195205), and count from that method's own band edges. The ions beyond the cell are added, as a second vibration that a point charge displaces, to the relaxation energies, Huang–Rhys factors, light, barriers and cross-sections. Cross-sections follow Alkauskas, Yan and Van de Walle (Phys. Rev. B 90, 075202), on each method's anharmonic curves. All take HSE06's electron–phonon coupling with the bands within 26 meV of the edge, uncorrected for the cell's charge, and a point charge's Sommerfeld factor at HSE06's harmonic mean mass. That analysis is by our own code. There is no spin–orbit coupling, dispersion term, vibrational entropy or narrowing of the gap by vibrations.", "lab_check": {"result": "This kind missed most of the marks that were set before it was compared with measurements. Only its levels passed. The figures are HSE06's, mostly for Si, Ge and GaN, and no gate oxide or silicon nitride was checked.", "levels": "Passed in HSE06 and DD-r²SCAN, and missed in the other two. 55 of 57 were found, and missed by 0.13 eV on average (10% of the gap), and by up to 0.67. DD-r²SCAN's missed by 0.13, HISS's by 0.18 and r²SCAN's by 0.28. Differences within a host missed by 0.14 eV, which is 90% of their mean size, though those over 0.2 eV had the right sign in 93% of pairs. The only three in oxides (Ga₂O₃ and ZnO) were all about 0.4 eV too shallow (34 to 71% of their depth). HSE06's gaps of GaN and AlN are 8% too narrow, and the other hybrids' 5 to 16% too wide. Oxides' gaps may be further off.", "relaxation_energies": "Missed. 20 were too large by 0.17 eV on average (53% of the measured mean), as an offset and not a factor, and the other hybrids' were larger still. In GaN about 0.07 eV of that comes from how the measured ones are defined. Changes within a host were good to 28%, and those over 0.1 eV had the right sign in 96% of pairs. Ten phonon energies were 37% too low, largely as they leave out the ions beyond the cell.", "light": "Missed. All 16 energies were too low, by 0.45 eV on average (17%; DD-r²SCAN's missed by 12% and HISS's by 11%) and by up to 1.3 in ZnO, though changes over 0.2 eV within a host all had the right sign. Ten widths in GaN were within 11% on average, but their order was unreliable.", "cross_sections": "Missed badly. 30 of 44 got a value. The 16 that release under three times their relaxation energy were off by a median factor of 10, and by up to 10⁵. The other 14 were off by a median factor of about 6,000, and by up to 10¹⁰ or more, nearly all too low, as were all 7 at attractive centres.", "barriers": "Missed. The cross-sections' own had a value for only 11, which missed by 0.02 eV on average, or as much as their size. Of the 16 classical barriers on the curves, 8 were under 0.1 eV, and the rest were 0.12 to 2.3 eV. So a high barrier or a small cross-section here doesn't show that the real capture is slow."}, "known_error": "A random sample, of 69 levels of 25 defects, was repeated in HSE06 in a cell about twice as large, at one k-point. In gaps over 2 eV the levels moved by 0.3% of the gap on average, the relaxation energies by 1.5% of their mean and the barriers by 5% of theirs. In narrower gaps those were 1.3%, 7% and 27%, the last mostly in a few cases. Cross-sections typically moved under twofold, but at worst by over 10⁵ (in Ge). By the later, fuller set of those repeats, about one in nine distances between the minima, and one in seven Huang–Rhys factors, moved by 10% or more. Searching 26 crossings in all coordinates changed their barriers by about 20% of their mean, and lowered 5 by over 0.1 eV. In a small cell, VASP's HSE06 repeated 172 sums of the two relaxation energies to 0.3% of their mean in the wider gaps, and to 0.5% in the narrower. In one more it ended in another electronic state, and was 55% higher. A barrier that rests on an extended curve is rough. Searching 61 defects again, with three times the random moves, found a lower state at 7 of their 183 stable charges (4%).", "definitions": "Q is the mass-weighted distance along the straight line from the higher charge's minimum (x = 0) to the lower's (x = 1). A charge's relaxation energy is its energy at the other's structure above its own minimum. Its phonon energy is from the cell's curvature along Q about that minimum, and its Huang–Rhys factor counts the phonons in its relaxation. A barrier on the curves is the least classical energy at which the two states meet, with the carrier at its band's edge. Tunnelling or a crossing off the line can make a real activation energy far lower, and a repulsive centre's field adds to it. Marcus's is (released − λ)²/4λ, for the mean relaxation energy λ, where the two are within twofold. A capture is inverted if it releases more than the final charge's relaxation energy. Light's energies are vertical ones, between the level and that band's edge. They're given where they lie in the gap and both charges keep the carrier on the defect, and don't show that it glows. A width is at half height, for a Gaussian. It takes one vibration along the line for all those in the cell, and so is narrower than they would give wherever soft and stiff ones both take part. A cross-section is for direct capture by many phonons alone, into one final structure, and is the coefficient over √(3kT/m), with the density-of-states mass. It leaves out capture through excited or hydrogen-like states, other vibrations, Auger capture and light, so a real one can be far larger. The carrier is taken to be in its band, though many oxides trap holes by themselves. A host's atom between the sites, with an empty site beside it, has sometimes just swung aside by about 1 Å, with its bonds whole. A small v is a vacancy.", "notes_with_values_in_HSE06_unless_they_name_another_method": ["In this host HSE06 traps a hole with no defect, about 0.35 eV from its band's edge. So a defect binds one only by as much as its level is deeper than that.", "Some of these results are doubtful; see the notes after them."], "band_gap_eV": {"HSE06": 5.62, "DD-r²SCAN": 6.33, "HISS": 6.49, "r²SCAN": 4.47}, "level_above_valence_band_eV": {"HSE06": 0.73, "DD-r²SCAN": 1.07, "HISS": 1.15, "r²SCAN": 0.08}, "distance_between_the_minima_u½Å": {"HSE06": 3.06, "DD-r²SCAN": 3.06, "HISS": 3.09, "r²SCAN": 2.82}, "longest_move_of_an_atom_Å": {"HSE06": 0.33, "DD-r²SCAN": 0.33, "HISS": 0.35, "r²SCAN": 0.28}, "part_of_each_relaxation_energy_from_ions_beyond_the_cell_eV": 0.29, "states": [{"charge": 0, "net_spin_μB": 1, "structure_in_HSE06": "One Sr lies 0.33 Å from a 7-fold site of Hf, with 8 O at 2.31 to 2.91 Å. One Al lies 0.59 Å from a 7-fold site of Hf, with 4 O at 1.78 to 1.88 Å. A 3-fold site of O is empty, 1.20 Å from the O, 1.76 Å from the Sr and 2.44 Å from the Al. Of the host's other atoms, these have drawn together: O–Hf from 3.44 to 2.87 Å.", "relaxation_is_a_rough_one_from_an_extended_curve_in": "HSE06, DD-r²SCAN and r²SCAN", "relaxation_energy_eV": {"HSE06": 1.13, "DD-r²SCAN": 1.2, "HISS": 1.3, "r²SCAN": 1.06}, "phonon_energy_meV": {"HSE06": 31, "DD-r²SCAN": 32, "HISS": 34, "r²SCAN": 25}, "Huang_Rhys_factor": {"HSE06": 31.0, "DD-r²SCAN": 32.0, "HISS": 33.0, "r²SCAN": 34.0}}, {"charge": -1, "net_spin_μB": 0, "structure_in_HSE06": "One Sr lies 0.33 Å from a 7-fold site of Hf, with 8 O at 2.33 to 2.90 Å. One Al lies 0.58 Å from a 7-fold site of Hf, with 4 O at 1.78 to 1.88 Å. A 3-fold site of O is empty, 1.21 Å from the O, 1.74 Å from the Sr and 2.45 Å from the Al.", "relaxation_energy_eV": {"HSE06": 1.6, "DD-r²SCAN": 1.64, "HISS": 1.78, "r²SCAN": 1.27}, "phonon_energy_meV": {"HSE06": 33, "DD-r²SCAN": 33, "HISS": 35, "r²SCAN": 31}, "Huang_Rhys_factor": {"HSE06": 43.0, "DD-r²SCAN": 44.0, "HISS": 47.0, "r²SCAN": 35.0}}], "electron_capture": {"reaction": "Al_Hf–Sr_Hf(0) + e⁻ → Al_Hf–Sr_Hf(-1)", "centre": "neutral", "energy_released_eV": {"HSE06": 4.89, "DD-r²SCAN": 5.26, "HISS": 5.35, "r²SCAN": 4.39}, "Marcus's_barrier_eV": {"HSE06": 2.28, "DD-r²SCAN": "over 2.5", "HISS": 2.35, "r²SCAN": 2.23}, "emitted_light_eV": {"HSE06": 3.29, "DD-r²SCAN": 3.62, "HISS": 3.57, "r²SCAN": 3.12}, "its_width_at_0_K_eV": {"HSE06": 0.66, "DD-r²SCAN": 0.66, "HISS": 0.69, "r²SCAN": 0.6}, "doubts_on_the_cross_section": "In HSE06 the capture releases over three times its relaxation energy, where one vibration gives far too little, and other routes usually take over.", "direct_multiphonon_cross_section_at_300_K_cm²": {"HSE06": "under 1e-24", "DD-r²SCAN": "under 1e-24", "HISS": "under 1e-24", "r²SCAN": "under 1e-24"}, "in_HSE06": {"coupling_eV_per_u½Å": 0.004, "coupling_taken_at": "Al_Hf–Sr_Hf(0)", "Sommerfeld_factor_at_300_K": 1.0}}, "hole_capture": {"reaction": "Al_Hf–Sr_Hf(-1) + h⁺ → Al_Hf–Sr_Hf(0)", "centre": "attractive", "energy_released_eV": {"HSE06": 0.73, "DD-r²SCAN": 1.07, "HISS": 1.15, "r²SCAN": 0.08}, "barrier_rests_on_an_extended_curve_in": "HSE06, DD-r²SCAN and r²SCAN", "barrier_on_the_curves_eV": {"HSE06": 0.05, "DD-r²SCAN": 0.0, "HISS": 0.01}, "Marcus's_barrier_eV": {"HSE06": 0.07, "DD-r²SCAN": 0.02, "HISS": 0.03, "r²SCAN": 0.25}, "absorbed_light_that_frees_the_carrier_eV": {"HSE06": 2.33, "DD-r²SCAN": 2.71, "HISS": 2.93, "r²SCAN": 1.35}, "doubts_on_the_cross_section": "A value over 1.7e-14 cm² passes what s-wave scattering allows at 300 K, so it only shows that the capture is very fast.", "direct_multiphonon_cross_section_at_300_K_cm²": {"HSE06": 1.1e-13, "DD-r²SCAN": 4.8e-13, "HISS": 4.9e-13, "r²SCAN": 5.6e-17}, "its_range_among_the_hybrids_in_decades": 0.6, "in_HSE06": {"coupling_eV_per_u½Å": 0.046, "coupling_taken_at": "Al_Hf–Sr_Hf(0)", "Sommerfeld_factor_at_300_K": 9.0, "coefficient_at_300_K_cm³_per_s": 8.4e-07, "cross_section_cm²": {"150 K": 1.7e-13, "450 K": 9.1e-14}, "its_activation_energy_near_300_K_eV": -0.01}}, "agreement_between_methods": {"the_level_lies": {"in the gap's lower half": "HSE06, DD-r²SCAN, HISS and r²SCAN"}, "the_lower_barrier_on_the_curves_is": {"the hole's": "HSE06, DD-r²SCAN, HISS and r²SCAN"}, "the_electron's_capture_is": {"inverted": "HSE06, DD-r²SCAN, HISS and r²SCAN"}, "the_hole's_capture_is": {"not inverted": "HSE06, DD-r²SCAN, HISS and r²SCAN"}, "range_of_λ_among_the_hybrids_as_percent_of_its_mean": 12}, "atoms_in_HSE06": {"orbital_that_takes_the_carrier": "By Löwdin's projections at x = 0.5 and one k-point, which can make like atoms differ, it has 42% on O15 (mostly p) and 36% on O12 (mostly p), and 8% on the half of the atoms that is furthest from the defect.", "bonds_and_near_distances_that_change_most_Å_from_0_to_-1": ["O12–O15 2.21 → 2.66", "O12–Hf1 2.871 → 3.213", "O12–Sr1 2.597 → 2.390", "O12–Zr2 2.081 → 1.974", "O15–Hf2 2.119 → 2.014", "Zr3–O14 2.212 → 2.314", "O13–Zr2 2.140 → 2.227"], "columns": "atom | place at x = 0, in Å from the defect's middle | move to x = 1, in Å | moments at x = 0 and 1, in μB | Bader charges likewise", "nearest_atoms": ["O1 | -0.12 0.96 -0.51 | -0.01 0.00 -0.01 | 0.00 0.00 | -0.83 -0.83", "Sr1 | 1.19 -1.50 0.32 | 0.00 0.00 -0.03 | 0.02 0.00 | 1.62 1.61", "Al1 | -1.57 0.62 0.63 | -0.03 0.02 -0.03 | 0.00 0.00 | 2.58 2.58", "O2 | -0.09 2.33 -0.94 | 0.01 0.00 -0.01 | 0.00 0.00 | -0.75 -0.75", "O3 | -2.08 -0.77 -0.37 | -0.01 0.00 -0.01 | 0.00 0.00 | -1.52 -1.52", "O4 | -2.58 1.85 1.47 | -0.01 0.01 0.01 | 0.00 0.00 | -1.51 -1.52", "O5 | -0.59 -0.15 1.96 | -0.07 0.02 0.00 | 0.01 0.00 | -1.51 -1.52", "Zr1 | 1.11 1.01 -2.41 | 0.00 0.00 -0.01 | 0.00 0.00 | 2.70 2.70", "O6 | -0.13 -2.87 1.64 | -0.01 0.01 -0.01 | 0.00 0.00 | -1.37 -1.37", "O7 | 3.18 -0.61 -0.56 | 0.03 0.00 -0.02 | 0.00 0.00 | -1.38 -1.37", "O8 | -0.31 -2.83 -1.06 | -0.01 -0.02 -0.02 | 0.00 0.00 | -1.38 -1.38", "O9 | 2.67 -3.12 1.58 | -0.01 -0.02 0.02 | 0.01 0.00 | -1.37 -1.37", "O10 | -2.89 2.02 -1.06 | 0.01 -0.02 0.03 | 0.00 0.00 | -1.37 -1.38", "O11 | 2.54 -3.21 -1.06 | 0.00 0.00 -0.01 | 0.00 0.00 | -1.38 -1.39", "O12 | 1.96 -0.77 2.69 | 0.02 0.11 -0.31 | 0.46 0.00 | -1.07 -1.35", "Zr2 | 0.99 1.05 2.92 | 0.04 -0.07 -0.06 | 0.00 0.00 | 2.72 2.71", "Zr3 | 3.77 -1.84 2.79 | -0.10 0.09 0.03 | 0.00 0.00 | 2.72 2.73", "O13 | -0.24 2.31 4.15 | 0.00 0.00 0.00 | 0.00 0.00 | -1.38 -1.38", "O14 | 5.32 -2.80 1.53 | -0.03 0.03 0.00 | 0.00 0.00 | -1.39 -1.39", "O15 | 3.11 -0.72 4.57 | 0.06 -0.07 0.18 | 0.45 0.00 | -1.09 -1.37", "Hf1 | 1.34 -1.77 5.30 | 0.03 0.02 0.03 | 0.00 0.00 | 2.79 2.78", "Hf2 | 4.02 1.01 5.38 | -0.02 -0.08 0.00 | 0.01 0.00 | 2.78 2.77"]}, "curves_in_HSE06": {"columns": "x | Q in u½Å | the cell's energy in eV above its own minimum, of Al_Hf–Sr_Hf(0) | of Al_Hf–Sr_Hf(-1). Brackets mark a point that the curve leaves out, as one charge's electrons are changing their state there or before it, and a dash one that wasn't obtained.", "points": ["-1.36 | -4.16 | 2.617 | (7.865)", "-1.03 | -3.16 | 1.423 | 5.865", "-0.71 | -2.16 | 0.623 | 4.051", "-0.37 | -1.15 | 0.165 | 2.563", "0.00 | 0.00 | 0.000 | 1.312", "0.25 | 0.76 | 0.065 | 0.722", "0.50 | 1.53 | 0.241 | 0.314", "0.75 | 2.29 | 0.495 | 0.077", "1.00 | 3.06 | (0.693) | 0.000", "1.34 | 4.08 | (0.822) | 0.133", "1.72 | 5.25 | (1.251) | 0.591", "2.11 | 6.46 | – | 1.393", "2.53 | 7.74 | – | 2.595"]}, "host_crystal": {"primitive_cell_Å": ["0.0000 5.0511 0.0000", "-0.0077 0.0000 5.0781", "5.2654 0.0000 -0.0080"], "supercell_matrix": [[-2, 1, -1], [1, -2, -1], [-1, -2, 1]], "nearest_image_Å": 12.5, "means_over_directions_in_r²SCAN": {"optical_permittivity": 4.88, "static_permittivity": 23.6, "mean_longitudinal_optical_phonon_meV": 83}, "masses_of_one_band_and_valley_in_HSE06": {"electron": {"density_of_states": 1.8, "harmonic_mean": 1.8}, "hole": {"density_of_states": 2.5, "harmonic_mean": 1.7}}}, "notes_on_the_results": {"notes_with_values_in_HSE06_unless_they_name_another_method": ["This Al_Hf–Sr_Hf(0) lies 0.07 eV above the lowest that was found at that charge, and so is metastable. The level between the two charges' lowest states is at 0.79 eV from the valence band's edge.", "The search for starts, in HSE06 or r²SCAN, met a state well under its own lowest Al_Hf–Sr_Hf(0), at this charge or another, in which the host had rearranged further or another defect had formed. That state wasn't taken as a start.", "With no defect, this host traps two holes in HSE06 as an O–O bond, and this level is little deeper than that, if at all. "]}, "run_times": ["HSE06 relaxation and search for lower electronic states in our DFT code, 4 runs (144 atoms): 30 to 47 s each on one H100.", "HSE06 in our DFT code: both charges' relaxations, the points of both curves, and the searches for lower electronic states (144 atoms): 221 s on one H100.", "HSE06 relaxation of the perfect supercell, and band edges in the primitive cell, in our DFT code (144 atoms): 24 s on one H200.", "HSE06 electron–phonon couplings with the band edges in our DFT code (144 atoms): 100 s on one H100.", "DD-r²SCAN in our DFT code: both charges' relaxations, the points of both curves, and the searches for lower electronic states (144 atoms): 278 s on one H100.", "DD-r²SCAN relaxation of the perfect supercell, and band edges in the primitive cell, in our DFT code (144 atoms): 24 s on one H200.", "HISS in our DFT code: both charges' relaxations, the points of both curves, and the searches for lower electronic states (144 atoms): 286 s on one H100.", "HISS relaxation of the perfect supercell, and band edges in the primitive cell, in our DFT code (144 atoms): 34 s on one H200.", "r²SCAN in our DFT code: both charges' relaxations, the points of both curves, and the searches for lower electronic states (144 atoms): 1,308 s on 32 vCPUs (AMD EPYC 9755).", "r²SCAN relaxation of the perfect supercell, and band edges in the primitive cell, in our DFT code (144 atoms): 17 s on 32 vCPUs (AMD EPYC)."]}